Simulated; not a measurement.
{"formula": "Ba4CaZr5O15", "space_group": "I-42m", "property": "point defect", "of": {"defect": "Zr vacancy", "site_is_one_of": [["Zr", "4d", 0, 0.5, 0.25], ["Zr", "8h", 0, 0.5, 0.0504], ["Zr", "8h", 0, 0.5, 0.1514]]}, "method": {"name": "r²SCAN supercell at one k-point, searched from several starting structures in PBEsol, corrected for its size, and set against HSE06's band edges", "program": "VASP 6.6.1, with our DFT code for the band edges and the permittivity, and pydefect 0.10.1 for the correction"}, "notes": ["Charges from +4 to −4 were calculated, in a supercell of 200 atoms whose images lie 11.8 Å apart. There, at one mean-value k-point, away from Γ, VASP relaxed 71 defect structures with PBEsol, and then, with r²SCAN, the best at each charge that the defect held. A relaxation stops, often at its first step in the second functional, once it is predicted to gain under 4 meV more in the first or 8 meV in the second, and that gain is counted. One that runs out of steps may have up to 50 meV left. The size correction (after Kumagai and Oba) uses a static permittivity taken as 44 to over 200 by axis. In our DFT code's perturbation theory with r²SCAN a polar vibration is imaginary, at 120i cm⁻¹, so the crystal has no static permittivity of its own, and that vibration is taken as real and very soft.", "Each charge's spin was chosen at a k-point that splits degenerate levels, and in PBEsol unless another came close there, so a higher one may be the true one. Only the nearest neighbours are listed, so longer bonds may be left out.", "The remaining notes are on the crystal's structure and ground state.", "The gap in r²SCAN is typically 20 to 30% too narrow, by our tests."], "caution": "Some of these results are doubtful; see the notes after them.", "values": {"stable_charges": null, "transition_levels": null, "formation_energy_with_fermi_level_at_valence_band_top_eV": null, "formation_energy_with_fermi_level_in_mid_gap_eV": null}, "structure": {"cell": {"a": 5.881, "c": 42.026}, "sites": [["Ba", "2a", 0, 0, 0], ["Ba", "2b", 0, 0, 0.5], ["Ba", "4e", 0, 0, 0.0999], ["Ba", "4e", 0, 0, 0.2011], ["Ba", "4e", 0, 0, 0.3988], ["Ca", "4e", 0, 0, 0.3002], ["Zr", "4d", 0, 0.5, 0.25], ["Zr", "8h", 0, 0.5, 0.0504], ["Zr", "8h", 0, 0.5, 0.1514], ["O", "4c", 0, 0.5, 0], ["O", "8h", 0, 0.5, 0.1009], ["O", "8h", 0, 0.5, 0.2007], ["O", "8i", 0.1954, 0.1954, 0.2541], ["O", "8i", 0.2051, 0.2051, 0.654], ["O", "8i", 0.2117, 0.2117, 0.85], ["O", "8i", 0.2298, 0.2298, 0.0504], ["O", "8i", 0.2299, 0.2299, 0.4497]], "relaxed_in": "r²SCAN", "starting_structure": "a calculated one from the Materials Project"}, "ground_state": {"method": "r²SCAN", "program": "our DFT code", "energy_above_hull_meV_per_atom": 29, "magnetic_order": "none"}, "notes_on_the_results": {"notes": ["By its imaginary polar vibration the perfect crystal would distort at 0 K, and these numbers are for the undistorted form.", "The band edges are HSE06's, by our DFT code, 4.9 eV apart. Aligned by the mean electrostatic potential, HSE06's valence-band top lies 0.72 eV below r²SCAN's, and its conduction-band bottom 0.27 eV above r²SCAN's, whose gap is 3.87 eV with the supercell's settings. Unless it is said below, a deep level stays put while those edges move, so its depth changes by that edge's shift.", "The defect's levels aren't settled, since at a charge of 0 a run didn't finish or didn't settle.", "The study goes on without counting those runs of the defect, so none of the numbers below is settled. Started from the distortion around one of the defect's states, the perfect supercell falls by 0.91 eV in PBEsol, and each state's energy may hold a gain of that kind. As the Fermi level rises through the gap, the defect's charge goes from +4 to −4. (+4/−4) lies 1.47 eV above the valence-band top and 3.38 eV below the conduction-band bottom. It takes more than one electron at once (negative U), and there the charge +3 lies 0.45 eV higher, +2 lies 0.55 eV higher, +1 lies 0.60 eV higher, 0 lies 0.32 eV higher, −1 lies 0.33 eV higher, −2 lies 0.53 eV higher and −3 lies 0.25 eV higher with its hole self-trapped (and its self-interaction taken out).", "At a charge of −4, one Ca atom nearby moves 1.1 Å towards the site, and then has 4 O at 2.23 to 2.39 Å, while 2 other Ca atoms move 0.7 to 0.9 Å towards the site. At a charge of +4, with two unpaired electrons and 95% of the atoms' spin on six O, one O atom nearby moves 1.7 Å, and then has 1 O at 1.38 Å, while 2 other O atoms move 1.3 to 1.4 Å, and 6 atoms have between them formed 3 O–O bonds of 1.38 Å.", "Formation energy, not settled: 0.87 eV with the Fermi level in mid-gap (−1.21 eV at the valence-band top and −8.84 eV at the conduction-band bottom), under the conditions of growth that favour the defect most, with a chemical potential, counted from the element at 0 K, of −9.29 eV for Zr, in equilibrium with O₂ gas at 1000 K and 1 bar, solid CaZrO₃ from the Materials Project and solid Ca₂ZrO₄ (structure by analogy). Under the conditions that favour it least, it costs 9.15 eV more. Where the energy is below zero, the defect would form until it had moved the Fermi level. These energies put the crystal 29 meV per atom above its competing phases of other formulas, which is within the functional's error, so it is taken as level with them, which narrows the chemical potentials' range or fixes them.", "At a charge of +4 the defect can capture an electron from the conduction-band bottom, which frees 2.93 eV. Its luminescence isn't settled, since its levels aren't, so these numbers are only for information. The atoms then move, by 3.4 amu^½ Å in mass-weighted distance, and give 1.12 eV to phonons, so the emission peaks at 1.81 eV. Of that relaxation, 0.34 eV is the correction for the cell's size, mostly for the ions' polarisation beyond it. The motion and its forces are only those within the cell. By the forces that set off that motion, the phonons' mean energy is 71 meV, and so the Huang–Rhys factor is 16. That makes the band 0.66 eV wide at half its height in the cold, and 0.71 eV at 300 K. The two states' parabolas cross 0.73 eV up, which is the classical barrier to capture without light. Any error in HSE06's gap passes into these energies. This capture is at the level (+4/+3), 1.92 eV above the valence-band top and 2.93 eV below the conduction-band bottom. That isn't among the levels above, since the state at a charge of +3 misses being stable by 0.45 eV where it comes nearest. In that state, with one unpaired electron and 95% of the atoms' spin on four O, one O atom nearby moves 1.7 Å, and then has 1 O at 1.42 Å, while 3 other O atoms move 0.9 to 1.2 Å, and 6 atoms have between them formed 3 O–O bonds of 1.40 to 1.48 Å.", "At a charge of +4, +2 and 0 at least one starting structure didn't settle, or rearranged the whole cell, and is left out. It didn't settle on every site, so a lower one may have been missed. At a charge of −2 or above, the vacancy's holes can bond the anions around it in many ways. So further starting structures brought those anions together, or moved one towards the empty site. The most promising new structures, if any, were also relaxed in r²SCAN, and count where it finds them clearly lower. A still lower one isn't ruled out.", "The remaining notes are on the crystal's structure and ground state.", "Learned potentials relaxed some other structures of this formula and put them higher, and DFT didn't calculate them, so one may still be lower."], "on_the_method": {"known_error": "This sort of defect wasn't checked systematically, but donors' levels deeper than 0.1 eV were 0.4 eV from measured ones on average, and anion vacancies' 0.6 eV; formation energies were 0.5 eV off for Schottky and Frenkel pairs, nearly all in halides, and a like calculation of neutral oxygen vacancies was 0.8 eV off."}}, "run_times": {"this_property": ["Our DFT code, r²SCAN single point (50 atoms, 25 k-points): 54 s on 4 vCPUs (Intel Xeon).", "Our DFT code, HSE06 single point with band energies (50 atoms, 25 k-points, bands at 1 k-point): 7.7 min on 32 vCPUs (Intel Xeon).", "Our DFT code, r²SCAN single point with band energies (50 atoms, 25 k-points, bands at 4 k-points): 10 s on 16 vCPUs (AMD EPYC).", "Our DFT code, r²SCAN DFPT Γ-point phonons, permittivity and Born charges with their ground state (50 atoms, 25 k-points, further k-points of its own for the field's response): 4.0 min on 16 vCPUs (AMD EPYC).", "pydefect, finite-size charge corrections, 71 runs: 3 to 27 s each on 4 vCPUs, summing to 5.8 min.", "Its runs, timed or not, include those on the perfect crystal, and any on an element, but not those behind its hull of competing phases."]}}